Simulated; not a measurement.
{"formula": "Cr2B", "space_group": "I4/mcm", "property": "dilute substitutional solute", "of": {"solute": "Hf", "on_the_site_of": "Cr"}, "method": {"name": "r²SCAN supercell, relaxed in a fixed cell and corrected for its strain", "program": "dft", "known_error": "In pure non-magnetic metals, plain r²SCAN missed 22 measured heats of solution by 0.13 eV on average and up to 0.5, 32 changes of volume by 0.6 Å³ and up to 3.8, with transition metals' the worst, and 18 bindings with a vacancy by 0.07 eV and up to 0.2, and all three heats at saturation were 0.3 to 0.7 eV too high; no compound was checked."}, "notes": ["One atom of Hf took the place of one of Cr in a supercell of 96 atoms that repeats every 10.2 Å, and the atoms were relaxed in the fixed cell.", "The remaining notes are on the crystal's structure and ground state.", "A real form can lie above another if it is made at high pressure or temperature. DFT can also misrank two forms, as r²SCAN puts rutile above anatase, and hcp Co above bcc.", "r²SCAN puts the magnetic metals Cr, Fe and Co too low in energy beside many of their compounds, so one that has been made can seem unstable, most of all where that element is among its competing phases."], "structure": {"cell": {"a": 5.108, "c": 4.245}, "sites": [["Cr", "8h", 0.166, 0.666, 0], ["B", "4a", 0, 0, 0.25]], "relaxed_in": "r²SCAN", "starting_structure": "a measured one from the Crystallography Open Database"}, "values": {"replaces": "Cr", "heat_of_solution_from_its_element_eV": 1.12, "chemical_potential_of_the_replaced_atom_for_that_heat_from_its_element_eV": 0.0, "heat_of_solution_at_saturation_eV": 2.63, "change_of_volume_Å3_per_solute_atom": 9.9}, "ground_state": {"method": "r²SCAN", "program": "dft", "energy_above_hull_meV_per_atom": 66, "magnetic_order": "none"}, "notes_on_the_results": {"notes": ["Its heat of solution on Cr is 1.12 eV, counted from hcp Hf (space group P6_3/mmc). By these energies the host lies above a mixture of other phases, and so can't grow in equilibrium. The conditions that those would set stand in for its growth, with a chemical potential, counted from the element at 0 K, of 0.00 eV for Cr. At saturation the heat on Cr is 2.63 eV, with chemical potentials, counted from the elements at 0 K, of −1.51 eV for Hf and 0.00 eV for Cr, in equilibrium with elemental Cr, solid CrB from the Materials Project and solid HfB₂ from the Materials Project. The higher the heat at saturation, the less dissolves there. The other elements' sites weren't calculated, and may be cheaper. The host lies 66 meV per atom above its competing phases of other formulas, and is taken as level with them for the chemical potentials, which is a convention: setting them by the host and some of those phases could move a heat by many times that much.", "Relaxing moves the nearest atoms: 4 B by 0.14 Å outwards; 3 Cr by 0.12 Å outwards on average. The Hf ends 0.06 Å off the site, and as nearest neighbours has 4 B at 2.34 Å and 11 Cr at 2.50 to 2.75 Å. By the cell's stress and the host's bulk modulus, each atom of Hf would swell the crystal by 9.9 Å³, or 107% of a mean atom's volume. For the fixed cell's strain, 0.07 eV has been taken off its energy there. For a large misfit, larger cells changed the heats by up to 0.2 eV in our three tests, and may change them by more. The Hf itself has next to no moment. The cell has a net moment of 1.04 μB. The host's largest moments, up to 0.83 μB, are on 1 Cr at 2.4 Å from the solute's site. The heat is that of this magnetic state, though a real metal may screen such moments, and the functional may overstate them.", "No site between the atoms was calculated. The cell was relaxed again after the Hf had been pushed 0.3 Å off its place, so that no symmetry could hold it. That gained no more than 0.02 eV. A lower form may still have been missed. Zero-point motion and the entropy of vibrations are left out.", "The remaining notes are on the crystal's structure and ground state.", "Another structure of this formula, one from the Materials Project in space group Fddd, lies 7 meV per atom below the crystal."]}, "run_times": {"this_property": ["Choice of a supercell: 2 s on 16 vCPUs (Intel Xeon).", "r²SCAN single point (6 atoms, 3,200 k-points): 24 s on 16 vCPUs (AMD EPYC).", "r²SCAN single point, 4 runs: from 22 s (6 atoms, 3,200 k-points) to 17 min (96 atoms, 200 k-points, spin-polarised) on 16 vCPUs (AMD EPYC), summing to 20 min.", "r²SCAN relaxation in a fixed cell, 4 runs (96 atoms, 16 k-points): from 42 s (4 steps) to 6.0 min (spin-polarised, 5 steps) on 16 vCPUs (AMD EPYC), summing to 11 min.", "Together these used 8.3 vCPU-hours.", "Its runs, timed or not, include those on the perfect crystal, but not any shared ones behind its elements' energies and its competing phases."]}}